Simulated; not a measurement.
{"formula": "Mg4Pd3Ag", "space_group": "R-3m", "property": "Bader charges", "method": {"name": "r²SCAN, with Bader's analysis of the density", "program": "our DFT code", "known_error": "In our tests on over 100 crystals, our DFT code's and VASP's mean charges of an element differed by 0.01 e in the median, and by about 0.3 e at most, in perchlorates, where our DFT code's match a calculation with all the electrons."}, "notes": ["A Bader charge is not an oxidation state: in a salt it's usually smaller, and in an alloy it also counts how the atoms share the space.", "Our own script averages the atoms' charges, and gives any maximum of the density on a bond between two like atoms of a non-metal or metalloid to those atoms.", "Electrons between the atoms, as in an electride, count as an atom's unless the density has a maximum there."], "values": {"mean_charges_e": {"Mg": 1.58, "Pd": -1.7, "Ag": -1.22}, "mean_basin_volumes_Å3": {"Mg": 5.7, "Pd": 27.2, "Ag": 25.6}}, "structure": {"cell": {"a": 4.511, "c": 22.14}, "sites": [["Mg", "6c", 0, 0, 0.1222], ["Mg", "6c", 0, 0, 0.3724], ["Pd", "3a", 0, 0, 0], ["Pd", "6c", 0, 0, 0.2491], ["Ag", "3b", 0, 0, 0.5]], "relaxed_in": "r²SCAN", "starting_structure": "a calculated one from the Alexandria database"}, "ground_state": {"method": "r²SCAN", "program": "our DFT code", "energy_above_hull_meV_per_atom": 7, "magnetic_order": "none"}, "run_times": {"this_property": ["Our DFT code, r²SCAN single point with Bader charges (8 atoms, 864 k-points): 17 s on 4 vCPUs (AMD EPYC)."]}}